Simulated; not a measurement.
{"formula": "Zn3P2S8", "space_group": "P-4n2", "property": "orbital make-up of the electronic states", "method": {"name": "r²SCAN, with Löwdin's projections of the states", "program": "our DFT code", "known_error": "In our tests on 61 crystals, our DFT code and VASP agreed within 0.05 eV on a centre and 1 point on a share nine times in ten, but another choice of orbitals often changes a share by 10 to 60% of itself, and typically moves a centre by 0.1 eV, or by 0.3 for an early metal's d and 0.7 for a metal's p."}, "notes": ["Our DFT code projects the states on free atoms' orbitals, made orthogonal by Löwdin's method, and our own script averages over energy, so counts and shares are approximate.", "A shell's centre is the mean energy of the middle 80% of its filled states, over all its element's atoms, and its marks are the means around their 10% and 90% points. Its count includes its share of the bonds, so a formally empty shell has one too.", "In our tests against measurement (in arXiv:1505.05245 and arXiv:2007.11150), r²SCAN put the d states of Zn and Cd 1.6 to 3.2 eV too high.", "Energies are from the valence-band top, and states are counted down to −17 eV. A shell may have gaps between its marks, so its centre is a mean and needn't be a level. Weight in a distant band can pull a mark far out, and the centre too.", "The shares of the highest filled and the lowest empty state are means over any states that are degenerate with them. Those within 0.3 eV can differ, since a flatter band nearby can outweigh that state.", "The remaining notes are on the crystal's structure and ground state.", "The gap in r²SCAN is typically 20 to 30% too narrow, by our tests."], "caution": "Some of these results are doubtful; see the notes after them.", "structure": {"cell": {"a": 7.833, "c": 9.096}, "sites": [["Zn", "2a", 0, 0, 0], ["Zn", "4h", 0, 0.5, 0.0154], ["P", "4f", 0.2423, 0.2577, 0.25], ["S", "8i", 0.0235, 0.7485, 0.8622], ["S", "8i", 0.0312, 0.237, 0.3749]], "relaxed_in": "r²SCAN", "starting_structure": "a measured one from the Crystallography Open Database"}, "values": {"filled_shells": {"Zn 3d": {"electrons_per_atom": 10.0, "centre_eV": -6.44, "lower_mark_eV": -6.8, "upper_mark_eV": -5.5}, "P 3p": {"electrons_per_atom": 2.8, "centre_eV": null, "lower_mark_eV": null, "upper_mark_eV": -3.8}, "S 3p": {"electrons_per_atom": 4.7, "centre_eV": -2.67, "lower_mark_eV": -6.5, "upper_mark_eV": -0.6}}, "shares_within_0.3_eV_of_the_valence_band_top_percent": {"S 3p": 96, "Zn 3d": 1, "the rest": 2}, "shares_within_0.3_eV_of_the_conduction_band_bottom_percent": {"S 3p": 48, "P 3p": 7, "Zn 3d": 1, "the rest": 44}, "shares_of_the_highest_filled_state_percent": {"S 3p": 96, "Zn 3d": 1, "P 3p": 1, "the rest": 2}, "shares_of_the_lowest_empty_state_percent": {"S 3p": 52, "P 3p": 2, "Zn 3d": 1, "the rest": 45}}, "ground_state": {"method": "r²SCAN", "program": "our DFT code", "energy_above_hull_meV_per_atom": 0, "magnetic_order": "none"}, "notes_on_the_results": {"notes": ["Part of P 3p lies far down, among the s bands, which pull its lower mark down to −13.3 eV, and can pull its centre too, which comes out at −7.78 eV, so neither is given as a value.", "The rest of the states lies in shells that aren't named, such as most elements' outer s, or in no orbital, as between the atoms. At the conduction-band bottom it is so large that the named shells are a poor description. Most metals' empty p shells aren't projected on, so their neighbours' counts and shares take in part of that weight."]}, "run_times": {"this_property": ["Our DFT code, r²SCAN single point with density of states (26 atoms, 48 k-points, 294-point k-mesh for the density of states): 46 s on 16 vCPUs (AMD EPYC)."]}}